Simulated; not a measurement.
{"formula": "MgHgSn2As4", "space_group": "I-4", "property": "surface energy and band edges", "of": {"face": "(1 1 0)", "terminations": ["HgSnAs2, with MgSnAs2 at 2.15 Å beneath it as cut", "MgSnAs2, with HgSnAs2 at 2.16 Å beneath it as cut"]}, "method": {"name": "r²SCAN+rVV10 on a slab, with HSE06 for the band edges that are marked so", "program": "dft", "known_error": "In our tests on ten faces, ionisation energies were on average 0.4 eV off in HSE06 and 0.8 in r²SCAN, and up to 1.1 and 1.7 too low (MgO), and seven faces' affinities 0.3 and 0.4 eV off on average, and up to 0.9 and 1.2; the surface energy is untested."}, "notes": ["The cut breaks 3.9 Sn–As (2.61 Å), 1.9 Hg–As (2.65 Å) and 1.9 Mg–As (2.60 Å) bonds per nm², for the two new faces together.", "The slab's two sides differ, so its energy and stress are their means, and any pair of numbers is in the order of the terminations.", "The slab is bare and stoichiometric. A learned potential (PET-OMat) chose its cut and starting positions, from which r²SCAN+rVV10 relaxed it, with its middle held. A reconstruction may have been missed.", "The remaining notes are on the crystal's structure and ground state.", "The ground state's two gaps alone don't show whether spin–orbit coupling has inverted the bands."], "caution": "Some of these results are doubtful; see the notes after them.", "values": {"mean_surface_energy_J_per_m2": 0.68, "ionisation_energy_eV": [5.25, 5.02], "electron_affinity_eV": [5.08, 4.85], "ionisation_energy_hse06_eV": [5.36, 5.15], "electron_affinity_hse06_eV": [4.9, 4.69], "mean_tensile_surface_stress_averaged_over_directions_N_per_m": 0.6, "outer_atoms_move_out_from_slab_middle_A": [{"As": {"least": 0.1, "greatest": 0.39}, "Hg": -0.5, "Sn": -0.53}, {"As": {"least": 0.14, "greatest": 0.45}, "Mg": -0.42, "Sn": -0.47}]}, "structure": {"cell": {"a": 6.095, "c": 11.921}, "sites": [["Mg", "2a", 0, 0, 0], ["Hg", "2c", 0, 0.5, 0.25], ["Sn", "2b", 0, 0, 0.5], ["Sn", "2d", 0, 0.5, 0.75], ["As", "8g", 0.2467, 0.2518, 0.8766]], "relaxed_in": "r²SCAN+rVV10", "starting_structure": "a calculated one from the Open Quantum Materials Database", "slab": {"atoms": 40, "thickness_A": 21.6, "surface_cell": {"a": 7.36, "b": 7.36, "gamma": 108.3}}}, "ground_state": {"method": "r²SCAN+rVV10", "program": "dft", "energy_above_hull_meV_per_atom": 13, "magnetic_order": "none"}, "notes_on_the_results": {"notes": ["The values leave out spin–orbit coupling, which takes the crystal's gap from 0.17 to 0.08 eV, and can move both band edges. If it inverts the bands, the real face may have states that cross the gap.", "The remaining notes are on the crystal's structure and ground state.", "In r²SCAN+rVV10, a gap as narrow as this crystal's is often half the real one, or less."]}, "run_times": {"this_property": ["The learned potential PET-OMat, first guess at the structure, which DFT may not use (8 atoms): 10 s on 4 vCPUs (AMD EPYC).", "The learned potential PET-OMat, screening and relaxations of candidate slabs, 4 runs (at most 128 atoms): from 28 s (1 face) to 4.3 min (14 faces) on 16 vCPUs, summing to 7.5 min.", "r²SCAN+rVV10 single point, 23 runs: from 20 s (24 atoms, 9 k-points, cell with vacuum) to 6.3 min (64 atoms, 40 k-points, cell with vacuum) on 16 vCPUs (AMD EPYC), summing to 41 min.", "r²SCAN+rVV10 single point, 3 runs: from 16 s (8 atoms, 128 k-points) to 49 s (24 atoms, 16 k-points, cell with vacuum) on 4 vCPUs, summing to 97 s.", "r²SCAN+rVV10 relaxation in a fixed cell, 6 runs (cell with vacuum): from 71 s (40 atoms, 9 k-points, 6 steps) to 7.3 min (64 atoms, 20 k-points, 7 steps) on 16 vCPUs (AMD EPYC), summing to 19 min.", "r²SCAN+rVV10 relaxation in a fixed cell (24 atoms, 9 k-points, cell with vacuum, 5 steps): 5 s on one H100 GPU.", "HSE06 single point (8 atoms, 75 k-points): 11 s on 16 vCPUs (AMD EPYC).", "HSE06 single point with band energies (8 atoms, 75 k-points, bands at 3 k-points): 36 s on 16 vCPUs (AMD EPYC).", "r²SCAN+rVV10 single point with band energies (8 atoms, 75 k-points, bands at 1 k-point): 12 s on 4 vCPUs (AMD EPYC).", "r²SCAN+rVV10 single point with band energies, 2 runs (cell with vacuum): 96 s (40 atoms, 16 k-points, bands at 20 k-points) and 5.6 min (64 atoms, 15 k-points, bands at 17 k-points) on 16 vCPUs (AMD EPYC).", "HSE06 single point, 2 runs (48 atoms, 6 k-points, cell with vacuum): 40 to 43 min each on 32 vCPUs (AMD EPYC).", "HSE06 single point (24 atoms, 9 k-points, cell with vacuum): 11 min on 16 vCPUs (AMD EPYC).", "Together these used 67 vCPU-hours and 5 s of an H100.", "These runs were for 5 cuts of its faces together."]}}